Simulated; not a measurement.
{"subject": "A step of wet etching: the Si–Si bond of Si(SiH₃)(OH)₂–SiH₃, attacked in water by H₂O₂, as an oxidant, with 6 further water molecules", "context": "The cluster is a free molecule that stands for one site of silicon, with no lattice to hold it. The etchant is met in peroxide baths. Clusters and etchants are crossed systematically, so this needn't be a workable etch, and one step's rate isn't a film's etch rate.", "cluster_smiles": "O[Si:1](O)([SiH3])[SiH3:2]", "etchant_smiles": "[OH:3][OH:4]", "numbered_atoms": "1 is the centre, 2 leaves it, and 3 or an atom like it attacks, and parts from 4. Protons on N, O, S and halogens are free to move, so the names are of the starting forms.", "total_charge": 0, "method": {"search": "A learned potential (OrbMol-v2), with a correction for the solvent that we fitted to DFT, searched at random for the complexes, intermediates and saddles, with protons passing directly or by way of the other molecules. It kept only paths on which the named etchant breaks the named bond, though a water may bind the centre too, and which leave the cluster's other bonds whole. So an attack by another of the molecules, on another bond or on a capping group may be faster. Most of that search ran on a quicker network that we taught to copy the potential, which then refined the lowest. All structures are closed shells, so no path by way of radicals, or of the solid's own electrons and holes, was searched.", "structures_and_vibrations": "B3LYP-D4 in PySCF, in a C-PCM continuum of water with SMD's radii (but at least 2 Å for metals), then converged the lowest candidates, followed each saddle downhill to both its ends by relaxations in short steps, and gave the vibrations, by differences of its forces. Its basis is def2-SVP on H to F, and def2-TZVP on heavier atoms without the main groups' f functions, with diffuse functions on N, chalcogens and halogens. Every structure, vibration and energy here is from DFT or beyond. ", "energies": "Final energies are single points by PySCF, in the def2-TZVPD basis with density fitting, in SMD's continuum of water at 25 °C, with SMD18's radii for Br and I and at least 2 Å for each metal. Elements past Kr have def2's scalar-relativistic core potentials, and there is no other relativity, no spin–orbit coupling and no counterpoise correction. The second continuum is C-PCM, with 1.2 times the van der Waals radii (1.32 Å for H, and at least 2.4 Å for metals) and no surface tensions. The values in a vacuum are on the same structures. There most ions with two or more negative charges don't bind their last electrons, which only the basis holds in. CCSD(T) is a composite estimate of its basis limit in a vacuum, with ωB97M-V's solvation energy added: Hartree–Fock in quadruple zeta, MP2's correlation extrapolated from triple and quadruple zeta (both by PySCF), and Psi4's DLPNO-CCSD(T) less its local MP2 in triple zeta, with its normal cut-offs, but for a tight one on pairs and looser ones on triples. The bases are jun-cc-pV(n+d)Z for H, B to F and Al to Cl, cc-pwCVnZ for the d block, and aug-cc-pwCVnZ less its highest diffuse shell for the heavier p block, with core potentials from Cu on. The d block's outer cores and the heavier p block's d shells are correlated, and other cores are frozen. On 14 small reactions of ours, the local approximation was 0.014 eV (0.6% of their mean size) from canonical CCSD(T) on average, and at most 0.04 eV (3%), and bound every complex a little too weakly.", "charges_and_bond_orders": "Charges, Wiberg's bond orders (both in intrinsic atomic orbitals) and frontier levels are ωB97M-V's in SMD. Atoms are numbered by their lines in that point's own structure, and angles are in degrees.", "free_energies": "A free energy adds to each method's energy the zero-point and thermal terms of a rigid rotor and harmonic oscillator, with Grimme's free-rotor entropy for soft modes, at 1 mol/L. Each state is the lowest arrangement that was found for it, with no symmetry number or entropy of conformers, so values are for one bond. Changes of conformer and of hydrogen bonds, the moves of protons away from an intermediate's centre or within the reactants' and products' complexes, and a metal's uptake of water are all taken to be fast.", "barriers_and_rates": "The barrier is the largest rise in free energy along the path, from the separate reactants, their complex, or any intermediate that is reached before that rise's top. B3LYP-D4, with estimated thermal terms, judges which minima off the path are so reached. But where such a minimum seemed deep enough to raise the barrier, and its way in lay within about 30 kJ/mol of that top, ωB97M-V at 25 °C settles it for all methods. Every method's barrier is along the path that is lowest by ωB97M-V, which needn't be its own lowest. Rates are Eyring's, with no tunnelling or recrossing. The continuum is that of pure water at 25 °C at every temperature, which is a rough stand-in for a hot or concentrated bath, and its own entropy is counted in the energy. Bringing molecules together costs a gas's entropy here, so a barrier from the separate reactants probably grows too fast with temperature, by roughly 15 kJ/mol in 100 K, and these rates give no reliable activation energy."}, "known_errors": "These calculations missed their check against measurements, in every method. On 31 measured rates of molecules in water, ωB97M-V's barriers are 13 kJ/mol (17%) off on average, which is over a hundredfold in rate. It orders 49 of 53 clearly different pairs of molecules' rates rightly, but its differences are about as far off as the measured ones are large. Against 19 etch rates of Si, Ge and their compounds, each taken as one site's barrier, it's 27 kJ/mol (30%) off, and orders only 16 of 21 clear pairs rightly, so it doesn't predict selectivities. Its 22 activation energies are 30 kJ/mol (51%) too low on average. No molecule tested an oxidation, fluoride's attack on Si, or any bond of Si or Ge but Si–O, and nothing tested HfO₂, ZrO₂, a low-k film or any III–V compound but AlN. For Si–Si and Si–H bonds, ωB97M-V's barriers are 4 kJ/mol (5%) off on average against five etch rates of silicon, in baths with no oxidant. In our oxidations by peroxides, ωB97M-V is on average 14 kJ/mol (about 12% of the barrier) above CCSD(T) at 100 highest saddles whose O–O is over 1.7 Å, by up to 49, but on average level with it at 292 shorter ones. So a barrier with a long O–O is probably too high, and its choice between two mechanisms with unlike O–O lengths is unreliable. The products' complex is the lowest oxidised form that was found, which may lie further steps beyond the last saddle. In our own tests, three new searches in place of the one, with an earlier and less thorough way of following them up, moved 102 barriers by 4 kJ/mol (6%) on average, 13 of them by over 10, and by at most 26. Converging and vibrating the structures again in a triple-zeta basis on every atom moved 21 smaller cases' barriers by 1.2 kJ/mol (1.4%) on average, and by at most 4. The forces leave out the grid's response. Adding it, on a finer grid, moved 34 structures' free energies by 0.3 kJ/mol on average (0.4% of a typical barrier), and by at most 3.", "separate_reactants": {"about": "The zero of every level is the cluster alone at 1 mol/L, and the etchant together with its waters at 1 mol/L, each in the continuum.", "cluster": {"centre": "Si2", "centre's_charge": 1.08, "centre's_neighbours": [{"atoms": "Si2–Si5", "group": "SiH₃, which leaves", "length_ang": 2.353, "bond_order": 0.93, "charge": 0.33}, {"atoms": "Si2–O1", "group": "OH", "length_ang": 1.664, "bond_order": 0.75, "charge": -0.91, "hydrogen_bonds_accepted": 0, "angle_from_the_leaving_atom": 111}, {"atoms": "Si2–O3", "group": "OH", "length_ang": 1.664, "bond_order": 0.75, "charge": -0.91, "hydrogen_bonds_accepted": 0, "angle_from_the_leaving_atom": 104}, {"atoms": "Si2–Si4", "group": "SiH₃", "length_ang": 2.353, "bond_order": 0.93, "charge": 0.33, "angle_from_the_leaving_atom": 115}], "highest_filled_eV": -9.265, "lowest_empty_eV": 0.773}, "etchant_with_its_waters": {"molecules": "H₂O₂ + 6 H₂O", "highest_filled_eV": -10.468}}, "mechanism": "oxidation in several steps", "lowest_path_found": [{"point": "the reactants' complex", "molecules": "Si₃H₈O₂ + H₂O₂ + 6 H₂O", "free_energy_at_25_C_kJ_per_mol": {"ωB97M-V": 16.1, "PBE0-D3(BJ)": 9.6, "r²SCAN-D4": 8.3, "LC-ωPBE-D3(BJ)": 17.2, "ωB97M-V in C-PCM": 17.8}, "energy_without_thermal_terms_by_ωB97M-V_kJ_per_mol": -48.8, "centre": "Si2", "centre's_charge": 1.05, "centre's_neighbours": [{"atoms": "Si2–Si5", "group": "SiH₃, which leaves", "length_ang": 2.355, "bond_order": 0.94, "charge": 0.33}, {"atoms": "Si2–O1", "group": "OH", "length_ang": 1.659, "bond_order": 0.76, "charge": -0.89, "hydrogen_bonds_accepted": 1, "angle_from_the_leaving_atom": 110}, {"atoms": "Si2–O3", "group": "OH", "length_ang": 1.664, "bond_order": 0.74, "charge": -0.89, "hydrogen_bonds_accepted": 1, "angle_from_the_leaving_atom": 106}, {"atoms": "Si2–Si4", "group": "SiH₃", "length_ang": 2.354, "bond_order": 0.94, "charge": 0.34, "angle_from_the_leaving_atom": 115}]}, {"point": "saddle 1", "what": "Between the two ends of its descents, Si2–O7 forms and H31 moves from O7 to O11.", "unstable_mode_per_cm": "468i", "that_mode_mostly_changes": ["O7–H31", "O11–H31"], "free_energy_at_25_C_kJ_per_mol": {"ωB97M-V": 65.0, "PBE0-D3(BJ)": 66.2, "r²SCAN-D4": 54.5, "LC-ωPBE-D3(BJ)": 67.9, "ωB97M-V in C-PCM": 71.4}, "energy_without_thermal_terms_by_ωB97M-V_kJ_per_mol": 12.0, "note": "By ωB97M-V, with the thermal terms, it lies under a neighbouring minimum, and so is no barrier from that side.", "centre": "Si2", "centre's_charge": 1.08, "centre's_neighbours": [{"atoms": "Si2–Si5", "group": "SiH₃, which leaves", "length_ang": 2.363, "bond_order": 0.9, "charge": 0.29}, {"atoms": "Si2–O1", "group": "OH", "length_ang": 1.746, "bond_order": 0.61, "charge": -0.94, "hydrogen_bonds_accepted": 0, "angle_from_the_leaving_atom": 95}, {"atoms": "Si2–O3", "group": "OH", "length_ang": 1.705, "bond_order": 0.67, "charge": -0.87, "hydrogen_bonds_accepted": 1, "angle_from_the_leaving_atom": 117}, {"atoms": "Si2–Si4", "group": "SiH₃", "length_ang": 2.357, "bond_order": 0.92, "charge": 0.33, "angle_from_the_leaving_atom": 122}, {"atoms": "Si2–O7", "group": "O(O)", "length_ang": 2.042, "bond_order": 0.32, "charge": -0.45, "hydrogen_bonds_accepted": 2, "angle_from_the_leaving_atom": 86}], "other_changing_bonds": [{"atoms": "O7–H31", "length_ang": 1.247, "bond_order": 0.38}, {"atoms": "O11–H31", "length_ang": 1.172, "bond_order": 0.46}]}, {"point": "intermediate 1", "what": "an adduct", "molecules": "Si₃H₉O₄⁻ + H₃O⁺ + 5 H₂O", "free_energy_at_25_C_kJ_per_mol": {"ωB97M-V": 66.6, "PBE0-D3(BJ)": 62.9, "r²SCAN-D4": 52.2, "LC-ωPBE-D3(BJ)": 70.3, "ωB97M-V in C-PCM": 71.1}, "energy_without_thermal_terms_by_ωB97M-V_kJ_per_mol": 7.1, "centre": "Si2", "centre's_charge": 1.12, "centre's_neighbours": [{"atoms": "Si2–Si5", "group": "SiH₃, which leaves", "length_ang": 2.361, "bond_order": 0.89, "charge": 0.27}, {"atoms": "Si2–O1", "group": "OH", "length_ang": 1.727, "bond_order": 0.62, "charge": -0.85, "hydrogen_bonds_accepted": 1, "angle_from_the_leaving_atom": 113}, {"atoms": "Si2–O3", "group": "OH", "length_ang": 1.763, "bond_order": 0.56, "charge": -0.9, "hydrogen_bonds_accepted": 1, "angle_from_the_leaving_atom": 96}, {"atoms": "Si2–Si4", "group": "SiH₃", "length_ang": 2.385, "bond_order": 0.86, "charge": 0.29, "angle_from_the_leaving_atom": 119}, {"atoms": "Si2–O6", "group": "O(O)", "length_ang": 1.85, "bond_order": 0.49, "charge": -0.58, "hydrogen_bonds_accepted": 0, "angle_from_the_leaving_atom": 94}]}, {"point": "saddle 2", "what": "Between the two ends of its descents, Si5–O6 forms, Si2–Si5 breaks, O6–O7 breaks and H23 moves from O13 to O7.", "unstable_mode_per_cm": "462i", "that_mode_mostly_changes": ["O6–O7", "Si5–O6"], "free_energy_at_25_C_kJ_per_mol": {"ωB97M-V": 87.9, "PBE0-D3(BJ)": 74.3, "r²SCAN-D4": 36.6, "LC-ωPBE-D3(BJ)": 110.4, "ωB97M-V in C-PCM": 91.5}, "energy_without_thermal_terms_by_ωB97M-V_kJ_per_mol": 30.1, "centre": "Si2", "centre's_charge": 1.26, "centre's_neighbours": [{"atoms": "Si2–Si5", "group": "SiH₃, which leaves", "length_ang": 2.447, "bond_order": 0.7, "charge": 0.28}, {"atoms": "Si2–O1", "group": "OH", "length_ang": 1.697, "bond_order": 0.66, "charge": -0.87, "hydrogen_bonds_accepted": 1, "angle_from_the_leaving_atom": 120}, {"atoms": "Si2–O3", "group": "OH", "length_ang": 1.699, "bond_order": 0.66, "charge": -0.87, "hydrogen_bonds_accepted": 1, "angle_from_the_leaving_atom": 124}, {"atoms": "Si2–Si4", "group": "SiH₃", "length_ang": 2.446, "bond_order": 0.78, "charge": 0.18, "angle_from_the_leaving_atom": 88}, {"atoms": "Si2–O6", "group": "O(O)", "length_ang": 1.742, "bond_order": 0.55, "charge": -0.58, "hydrogen_bonds_accepted": 1, "angle_from_the_leaving_atom": 73}], "other_changing_bonds": [{"atoms": "Si5–O6", "length_ang": 2.551, "bond_order": 0.15}, {"atoms": "O6–O7", "length_ang": 1.625, "bond_order": 0.8}, {"atoms": "O7–H23", "length_ang": 1.445, "bond_order": 0.23}, {"atoms": "O13–H23", "length_ang": 1.057, "bond_order": 0.6}]}, {"point": "the products' complex", "molecules": "Si₃H₈O₃ + 7 H₂O", "free_energy_at_25_C_kJ_per_mol": {"ωB97M-V": -534.9, "PBE0-D3(BJ)": -514.3, "r²SCAN-D4": -529.2, "LC-ωPBE-D3(BJ)": -521.9, "ωB97M-V in C-PCM": -538.2}, "energy_without_thermal_terms_by_ωB97M-V_kJ_per_mol": -601.0, "centre": "Si2", "centre's_charge": 1.52, "centre's_neighbours": [{"atoms": "Si2–Si5", "group": "SiH₃(O), which leaves", "length_ang": 3.147, "bond_order": 0, "charge": 1.04}, {"atoms": "Si2–O1", "group": "OH", "length_ang": 1.647, "bond_order": 0.76, "charge": -0.9, "hydrogen_bonds_accepted": 1}, {"atoms": "Si2–O3", "group": "OH", "length_ang": 1.64, "bond_order": 0.76, "charge": -0.91, "hydrogen_bonds_accepted": 1}, {"atoms": "Si2–Si4", "group": "SiH₃", "length_ang": 2.34, "bond_order": 0.91, "charge": 0.31}, {"atoms": "Si2–O7", "group": "O(Si)", "length_ang": 1.64, "bond_order": 0.72, "charge": -1.01, "hydrogen_bonds_accepted": 0}]}], "barrier": {"at_25_C_kJ_per_mol": {"ωB97M-V": 87.9, "PBE0-D3(BJ)": 74.3, "r²SCAN-D4": 54.5, "LC-ωPBE-D3(BJ)": 110.4, "ωB97M-V in C-PCM": 91.5}, "range_over_the_methods_kJ_per_mol": 55.9, "that_range_as_percent_of_ωB97M-V's_barrier": 64, "by_ωB97M-V_it_runs": "from the separate reactants to saddle 2", "its_parts_by_ωB97M-V_kJ_per_mol": {"energy_in_a_vacuum": 11.5, "the_continuum": 18.6, "zero_point_energy": 1.2, "thermal_enthalpy": -2.5, "minus_T_times_entropy": 59.1}, "the_same_rise_by_the_structures'_B3LYP-D4_kJ_per_mol": 79.8}, "rates": [{"celsius": 25, "barrier_by_ωB97M-V_kJ_per_mol": 87.9, "log10_of_the_rate_per_second_with_1_mol_per_L_of_etchant": {"ωB97M-V": -2.6, "PBE0-D3(BJ)": -0.2, "r²SCAN-D4": 3.2, "LC-ωPBE-D3(BJ)": -6.5, "ωB97M-V in C-PCM": -3.2}, "log10_of_the_dilute_rate_constant_from_the_separate_reactants_by_ωB97M-V_L_per_mol_s": -2.6}, {"celsius": 80, "barrier_by_ωB97M-V_kJ_per_mol": 99.0, "log10_of_the_rate_per_second_with_1_mol_per_L_of_etchant": {"ωB97M-V": -1.8, "PBE0-D3(BJ)": 0.2, "r²SCAN-D4": 3.2, "LC-ωPBE-D3(BJ)": -5.1, "ωB97M-V in C-PCM": -2.3}}], "another_path": {"mechanism": "oxidation in several steps", "points": ["the reactants' complex", "saddle 1", "intermediate 1", {"point": "saddle 3", "what": "Between the two ends of its descents, H30 moves from O11 to O1.", "unstable_mode_per_cm": "578i", "that_mode_mostly_changes": ["O11–H30", "O1–H30"], "free_energy_at_25_C_kJ_per_mol": {"ωB97M-V": 73.3, "PBE0-D3(BJ)": 74.6, "r²SCAN-D4": 55.0, "LC-ωPBE-D3(BJ)": 81.6, "ωB97M-V in C-PCM": 80.6}, "energy_without_thermal_terms_by_ωB97M-V_kJ_per_mol": 9.8, "centre": "Si2", "centre's_charge": 1.1, "centre's_neighbours": [{"atoms": "Si2–Si5", "group": "SiH₃, which leaves", "length_ang": 2.386, "bond_order": 0.86, "charge": 0.28}, {"atoms": "Si2–O1", "group": "OH₂", "length_ang": 1.742, "bond_order": 0.59, "charge": -0.76, "hydrogen_bonds_accepted": 0, "angle_from_the_leaving_atom": 128}, {"atoms": "Si2–O3", "group": "OH", "length_ang": 1.785, "bond_order": 0.53, "charge": -0.91, "hydrogen_bonds_accepted": 1, "angle_from_the_leaving_atom": 91}, {"atoms": "Si2–Si4", "group": "SiH₃", "length_ang": 2.359, "bond_order": 0.91, "charge": 0.3, "angle_from_the_leaving_atom": 119}, {"atoms": "Si2–O7", "group": "O(O)", "length_ang": 1.816, "bond_order": 0.52, "charge": -0.54, "hydrogen_bonds_accepted": 1, "angle_from_the_leaving_atom": 83}], "other_changing_bonds": [{"atoms": "O1–H30", "length_ang": 1.206, "bond_order": 0.41}, {"atoms": "O11–H30", "length_ang": 1.21, "bond_order": 0.42}]}, {"point": "intermediate 2", "what": "an adduct", "molecules": "Si₃H₁₀O₄ + 6 H₂O", "free_energy_at_25_C_kJ_per_mol": {"ωB97M-V": 45.4, "PBE0-D3(BJ)": 51.8, "r²SCAN-D4": 43.7, "LC-ωPBE-D3(BJ)": 51.7, "ωB97M-V in C-PCM": 47.7}, "energy_without_thermal_terms_by_ωB97M-V_kJ_per_mol": -13.4, "centre": "Si2", "centre's_charge": 1.03, "centre's_neighbours": [{"atoms": "Si2–Si5", "group": "SiH₃, which leaves", "length_ang": 2.356, "bond_order": 0.91, "charge": 0.34}, {"atoms": "Si2–O1", "group": "OH₂", "length_ang": 2.075, "bond_order": 0.31, "charge": -0.74, "hydrogen_bonds_accepted": 0, "angle_from_the_leaving_atom": 84}, {"atoms": "Si2–O3", "group": "OH", "length_ang": 1.698, "bond_order": 0.68, "charge": -0.85, "hydrogen_bonds_accepted": 2, "angle_from_the_leaving_atom": 120}, {"atoms": "Si2–Si4", "group": "SiH₃", "length_ang": 2.359, "bond_order": 0.92, "charge": 0.32, "angle_from_the_leaving_atom": 124}, {"atoms": "Si2–O6", "group": "O(O)", "length_ang": 1.771, "bond_order": 0.58, "charge": -0.58, "hydrogen_bonds_accepted": 0, "angle_from_the_leaving_atom": 89}]}, {"point": "saddle 4", "what": "Between the two ends of its descents, Si5–O7 forms, Si2–Si5 breaks, O6–O7 breaks, H14 moves from O1 to O12, H26 moves from O9 to O6 and H33 moves from O12 to O9.", "unstable_mode_per_cm": "457i", "that_mode_mostly_changes": ["O6–O7", "Si5–O7"], "free_energy_at_25_C_kJ_per_mol": {"ωB97M-V": 94.2, "PBE0-D3(BJ)": 80.9, "r²SCAN-D4": 45.6, "LC-ωPBE-D3(BJ)": 116.1, "ωB97M-V in C-PCM": 97.8}, "energy_without_thermal_terms_by_ωB97M-V_kJ_per_mol": 39.9, "centre": "Si2", "centre's_charge": 1.21, "centre's_neighbours": [{"atoms": "Si2–Si5", "group": "SiH₃, which leaves", "length_ang": 2.483, "bond_order": 0.64, "charge": 0.29}, {"atoms": "Si2–O1", "group": "OH₂", "length_ang": 1.821, "bond_order": 0.46, "charge": -0.73, "hydrogen_bonds_accepted": 0, "angle_from_the_leaving_atom": 169}, {"atoms": "Si2–O3", "group": "OH", "length_ang": 1.677, "bond_order": 0.7, "charge": -0.91, "hydrogen_bonds_accepted": 0, "angle_from_the_leaving_atom": 92}, {"atoms": "Si2–Si4", "group": "SiH₃", "length_ang": 2.362, "bond_order": 0.88, "charge": 0.28, "angle_from_the_leaving_atom": 94}, {"atoms": "Si2–O7", "group": "O(O)", "length_ang": 1.701, "bond_order": 0.68, "charge": -0.57, "hydrogen_bonds_accepted": 1, "angle_from_the_leaving_atom": 72}], "other_changing_bonds": [{"atoms": "Si5–O7", "length_ang": 2.53, "bond_order": 0.16}, {"atoms": "O6–O7", "length_ang": 1.642, "bond_order": 0.77}]}, "the products' complex"], "barrier_at_25_C_kJ_per_mol": {"ωB97M-V": 94.2, "PBE0-D3(BJ)": 80.9, "r²SCAN-D4": 55.0, "LC-ωPBE-D3(BJ)": 116.1, "ωB97M-V in C-PCM": 97.8}}, "net_reaction": {"about": "That bond's reaction with the neutral reagent, between separate molecules in the continuum with no explicit water, each at 1 mol/L but for water, which is pure. The path's own products may differ from these, as by taking up water. Against eight measured equilibria, ωB97M-V's net reactions are 28 kJ/mol (109%) too favourable for the four in which HF replaces a borate's OH, and 6 (47%) off on average for the rest.", "smiles": "OO + O[Si](O)([SiH3])[SiH3] >> O + O[Si](O)([SiH3])O[SiH3]", "free_energy_at_25_C_kJ_per_mol": {"ωB97M-V": -546.1, "PBE0-D3(BJ)": -519.1, "r²SCAN-D4": -534.9, "LC-ωPBE-D3(BJ)": -534.3, "CCSD(T)": -556.0, "ωB97M-V in C-PCM": -548.6}, "energy_without_thermal_terms_by_ωB97M-V_kJ_per_mol": -561.4}, "other_saddles_or_held_points": {"about": "These are the structures' own B3LYP-D4 energies, with no thermal terms, above the reactants' complex. None is on the paths above.", "list": [{"between": ["the reactants' complex", "the products' complex"], "is_a_saddle": true, "energy_kJ_per_mol": 94.8, "changing_bonds_ang": ["Si–Si 2.47", "Si–O 1.77", "Si–O 2.61", "O–O 1.56"]}]}, "starts_in_the_search": 8622, "series": ["Si–SiH₃, with OH or SiH₃ on the centre, in which what changes is the number of SiH₃ groups on the centre", "Si(SiH₃)–SiH₃, with H or OH on the centre, in which what changes is the number of OH groups on the centre", "Si(SiH₃)–SiH₃, with OH or F on the centre, in which what changes is the number of F groups on the centre", "M(OH)₂ with two M′H₃ groups, one of which leaves, in which what changes is the elements M and M′", "Si(SiH₃)(OH)₂–SiH₃ with each etchant"], "structures_ang": {"the separate cluster": ["O -1.272 -1.494 0.429", "Si -0.250 -0.180 0.429", "O -0.117 0.490 1.946", "Si -1.259 1.321 -1.077", "Si 1.951 -0.820 -0.104", "H -1.014 -2.288 0.924", "H -0.899 0.903 2.347", "H -2.605 1.724 -0.587", "H -0.422 2.542 -1.217", "H -1.409 0.693 -2.417", "H 2.867 0.349 -0.034", "H 1.998 -1.378 -1.482", "H 2.433 -1.861 0.844"], "the reactants' complex": ["O 0.158 0.201 1.640", "Si -1.364 0.299 0.988", "O -1.303 0.329 -0.675", "Si -2.248 2.329 1.788", "Si -2.620 -1.608 1.563", "O 0.283 -1.293 -2.102", "O 1.526 -0.614 -2.349", "O -1.181 2.706 -1.811", "O 3.056 -0.827 -0.200", "O 1.446 2.142 -2.094", "O 2.267 1.738 0.580", "O 1.381 -2.179 1.566", "O 0.447 -3.576 -0.531", "H 0.605 -0.689 1.660", "H -1.308 1.225 -1.130", "H -1.289 3.444 1.564", "H -2.513 2.225 3.248", "H -3.526 2.658 1.103", "H -4.052 -1.389 1.222", "H -2.526 -1.879 3.023", "H -2.147 -2.811 0.829", "H -0.262 -0.640 -1.577", "H 2.079 -0.790 -1.523", "H -1.638 2.752 -2.664", "H -0.218 2.632 -2.030", "H 2.921 0.101 0.109", "H 2.596 -1.367 0.481", "H 2.050 2.555 -2.729", "H 1.452 1.176 -2.301", "H 1.977 1.994 -0.322", "H 1.480 1.317 0.988", "H 0.990 -2.792 0.887", "H 1.557 -2.708 2.358", "H 0.395 -2.796 -1.132", "H -0.472 -3.868 -0.425"], "saddle 1": ["O -2.395 0.818 3.195", "Si -1.416 0.449 1.796", "O -1.892 -1.182 1.651", "Si -2.509 2.077 0.489", "Si 0.640 0.871 2.881", "O -1.137 -0.306 -0.971", "O -0.285 0.066 0.140", "O -0.464 1.089 -3.185", "O 2.090 -2.047 -2.355", "O -0.464 -3.433 1.113", "O 1.309 -1.754 0.140", "O 2.235 0.594 -3.023", "O 1.716 1.864 -0.700", "H -2.231 0.294 3.994", "H -2.611 -1.407 2.261", "H -2.917 3.236 1.335", "H -3.765 1.543 -0.113", "H -1.684 2.628 -0.619", "H 0.664 0.120 4.170", "H 1.892 0.534 2.148", "H 0.717 2.319 3.228", "H -0.822 0.268 -1.722", "H -1.018 -2.647 1.357", "H -0.913 0.650 -3.924", "H 0.761 -2.530 0.462", "H 2.180 -1.112 -2.668", "H 0.496 0.917 -3.325", "H -0.226 -3.851 1.955", "H 1.403 -2.439 -2.915", "H 1.581 -1.923 -0.816", "H 0.550 -0.861 0.157", "H 2.944 0.992 -3.550", "H 2.197 1.102 -2.169", "H 0.973 1.294 -0.395", "H 2.400 1.765 -0.020"], "intermediate 1": ["O 0.956 1.283 -0.946", "Si 1.803 0.213 0.111", "O 0.423 -0.882 0.162", "Si 1.859 0.280 2.494", "Si 3.251 -1.254 -1.040", "O 3.105 1.500 0.373", "O 3.517 2.230 -0.837", "O -2.790 0.048 -1.804", "O -0.641 -1.597 -2.374", "O -3.894 -1.129 0.393", "O -2.001 1.890 1.771", "O -1.488 1.952 -0.754", "O -1.606 -0.776 1.834", "H -0.494 1.685 -0.828", "H 0.062 -1.139 -0.713", "H 1.033 1.410 3.013", "H 1.298 -0.957 3.112", "H 3.216 0.454 3.085", "H 3.746 -2.323 -0.122", "H 2.598 -1.963 -2.182", "H 4.473 -0.596 -1.597", "H -1.897 0.916 1.936", "H -0.813 -0.853 1.220", "H -3.245 -0.412 -1.051", "H -2.079 -0.574 -2.085", "H -0.062 -1.321 -3.102", "H -1.391 -1.284 2.630", "H -4.101 -2.068 0.279", "H -3.091 -1.105 0.971", "H 4.215 1.660 -1.208", "H 1.524 2.011 -1.253", "H -1.721 1.969 0.243", "H -2.042 1.183 -1.189", "H -2.926 2.093 1.977", "H -0.798 -2.543 -2.522"], "saddle 2": ["O 1.973 -0.258 1.469", "Si 1.639 0.286 -0.104", "O 1.917 -0.881 -1.308", "Si 3.713 1.527 -0.482", "Si 0.415 2.374 -0.457", "O -0.058 -0.090 0.003", "O -0.438 -1.641 0.300", "O -3.765 0.072 1.641", "O 0.158 0.318 3.411", "O -2.709 0.420 -0.819", "O -1.962 -2.016 -1.958", "O 0.160 -1.170 -3.396", "O -1.670 -1.209 2.429", "H 2.893 -0.207 1.767", "H 2.831 -0.985 -1.608", "H 4.067 2.417 0.666", "H 3.601 2.423 -1.672", "H 4.924 0.680 -0.733", "H 1.297 3.471 0.045", "H -0.925 2.620 0.142", "H 0.285 2.584 -1.929", "H -1.231 -1.795 -2.594", "H -1.200 -1.444 1.513", "H -3.468 0.255 0.707", "H -3.887 0.943 2.050", "H 0.504 0.031 4.270", "H -1.006 -0.590 2.901", "H -2.749 -0.430 -1.305", "H -1.776 0.431 -0.518", "H -1.018 -1.828 -0.484", "H -2.269 -2.905 -2.191", "H 0.562 -1.778 -4.035", "H 0.824 -1.083 -2.668", "H -2.507 -0.669 2.194", "H 0.877 0.125 2.755"], "the products' complex": ["O 0.068 -1.091 0.948", "Si 1.571 -0.433 0.807", "O 1.546 1.008 0.023", "Si 2.922 -2.029 -0.245", "Si 2.065 -0.341 3.913", "O -3.171 0.134 -0.758", "O 2.163 -0.069 2.292", "O -0.596 2.740 0.733", "O -1.429 -2.013 -1.243", "O 0.663 1.217 -2.439", "O 0.113 -1.310 -3.373", "O -1.805 2.296 -1.751", "O -1.919 0.573 1.641", "H -0.227 1.612 -2.295", "H 1.241 1.043 -0.939", "H 4.324 -1.541 -0.314", "H 2.906 -3.307 0.515", "H 2.450 -2.298 -1.628", "H 2.584 -1.693 4.233", "H 2.885 0.684 4.599", "H 0.655 -0.239 4.362", "H -2.897 0.263 0.182", "H -4.138 0.069 -0.749", "H 0.241 2.255 0.571", "H -1.034 2.742 -0.148", "H -2.132 -1.329 -1.171", "H -0.842 -1.807 -0.483", "H 0.489 0.318 -2.814", "H -2.324 2.900 -2.302", "H -0.452 -1.616 -2.615", "H 0.913 -1.855 -3.322", "H -0.676 -0.517 1.284", "H -2.412 1.558 -1.497", "H -1.488 1.448 1.438", "H -2.257 0.630 2.548"], "saddle 3": ["O 0.840 0.358 0.519", "Si 0.166 1.482 -0.629", "O 1.174 0.682 -1.865", "Si 1.304 3.547 -0.684", "Si -1.784 1.196 -1.974", "O -0.438 2.490 1.875", "O -1.042 1.983 0.632", "O 0.577 -2.959 1.799", "O 0.598 -2.010 -2.047", "O -1.433 -2.302 -0.037", "O -0.038 -0.492 2.599", "O 2.324 -1.872 0.021", "O -2.478 -0.207 1.581", "H 1.505 -0.314 0.228", "H 1.177 1.130 -2.724", "H 2.605 3.479 0.046", "H 0.541 4.692 -0.110", "H 1.640 3.921 -2.089", "H -2.012 -0.237 -2.317", "H -1.529 1.890 -3.273", "H -3.076 1.728 -1.457", "H -0.777 3.401 1.893", "H -0.822 -2.684 0.632", "H 1.356 -2.730 1.237", "H 0.807 -3.761 2.292", "H -0.174 -2.110 -1.448", "H 0.744 -1.034 -2.102", "H 0.179 -1.459 2.493", "H -2.058 -3.012 -0.247", "H 0.396 -0.010 1.577", "H -1.025 -0.430 2.440", "H 1.838 -2.082 -0.819", "H 3.269 -1.973 -0.169", "H -2.251 -0.917 0.939", "H -2.102 0.616 1.189"], "intermediate 2": ["O -1.196 0.880 0.362", "Si 0.105 0.931 -1.253", "O 1.043 -0.187 -0.385", "Si -1.645 -0.005 -2.528", "Si 0.257 3.224 -0.735", "O 1.224 1.181 -2.603", "O 1.340 -0.008 -3.447", "O 2.050 0.230 2.158", "O -0.010 -2.661 0.220", "O 3.278 -1.019 -1.773", "O -2.340 -1.493 0.875", "O -0.403 1.256 2.867", "O -2.010 -0.902 3.570", "H -0.852 1.100 1.282", "H 1.882 -0.446 -0.835", "H -1.549 -1.490 -2.585", "H -2.987 0.316 -1.967", "H -1.621 0.506 -3.926", "H 0.408 3.431 0.731", "H 1.388 3.916 -1.411", "H -0.999 3.906 -1.154", "H -3.110 -1.846 0.405", "H -2.850 -0.672 3.996", "H 1.701 0.051 1.253", "H 2.252 -0.644 2.525", "H 0.413 -1.790 0.025", "H -2.250 -1.163 2.651", "H 3.500 -1.962 -1.713", "H 4.122 -0.548 -1.694", "H 2.111 -0.466 -3.034", "H -1.699 0.030 0.490", "H 0.506 0.883 2.777", "H -0.949 0.519 3.231", "H -1.564 -2.061 0.624", "H 0.456 -2.998 1.001"], "saddle 4": ["O 1.213 0.002 0.276", "Si 0.164 -1.395 0.794", "O 0.634 -1.198 2.391", "Si 1.280 -2.961 -0.577", "Si -1.623 -2.996 1.431", "O -1.393 0.494 -0.782", "O -1.327 -0.772 0.262", "O 1.174 2.366 1.159", "O -0.380 -0.023 -3.236", "O 2.290 3.119 -1.236", "O -1.523 2.653 1.079", "O 1.995 0.489 -2.152", "O -2.838 0.606 2.251", "H 1.511 0.128 -0.682", "H 1.443 -0.686 2.550", "H 1.287 -4.293 0.088", "H 2.690 -2.609 -0.906", "H 0.540 -3.113 -1.860", "H -2.786 -2.473 2.203", "H -1.014 -4.062 2.290", "H -2.174 -3.701 0.237", "H -1.365 1.265 -0.170", "H -2.375 0.006 1.629", "H 0.215 2.601 1.171", "H 1.541 2.782 0.339", "H -0.802 0.195 -2.368", "H -0.738 0.621 -3.865", "H 2.209 2.240 -1.671", "H 1.780 3.726 -1.794", "H -2.080 3.420 0.878", "H -2.065 2.050 1.647", "H 2.721 -0.047 -2.505", "H 1.191 0.295 -2.709", "H -2.555 0.318 3.132", "H 1.162 0.952 0.705"]}, "run_times": ["search by a learned potential (OrbMol-v2) plus a model of solvation (35 atoms): 1,516 s on 32 vCPUs (Intel Xeon).", "convergence of saddles, with the descents to their ends, by B3LYP-D4 in C-PCM water, in PySCF, 5 runs (35 atoms): 758 to 1,513 s each on 16 vCPUs (AMD EPYC, Intel Xeon).", "relaxation of the lowest candidates by B3LYP-D4 in C-PCM water, in PySCF, 4 runs (35 atoms): 549 to 729 s each on 16 vCPUs (AMD EPYC, Intel Xeon).", "vibrations by B3LYP-D4 in C-PCM water, in PySCF, 8 runs (35 atoms): 972 to 2,262 s each on 32 vCPUs (AMD EPYC, Intel Xeon).", "def2-TZVPD single points in PySCF, in four functionals in SMD water, and in ωB97M-V also in C-PCM and a vacuum, 9 runs (35 atoms): 779 to 1,247 s each on 8 vCPUs (AMD EPYC, Intel Xeon).", "search by a learned potential (OrbMol-v2) plus a model of solvation, 3 runs (13 to 22 atoms): 25 to 848 s each on 16 vCPUs (AMD EPYC).", "relaxation of the lowest candidates by B3LYP-D4 in C-PCM water, in PySCF, 4 runs (3 to 14 atoms): 17 to 145 s each on 4 vCPUs (AMD EPYC).", "vibrations by B3LYP-D4 in C-PCM water, in PySCF, 3 runs (3 to 13 atoms): 7 to 368 s each on 4 vCPUs (AMD EPYC).", "relaxation of the lowest candidates by B3LYP-D4 in C-PCM water, in PySCF (22 atoms): 221 s on 8 vCPUs (AMD EPYC).", "vibrations by B3LYP-D4 in C-PCM water, in PySCF, 2 runs (14 to 22 atoms): 86 to 332 s each on 16 vCPUs (AMD EPYC).", "search by a learned potential (OrbMol-v2) plus a model of solvation, 2 runs (3 to 4 atoms): 10 to 60 s each on 4 vCPUs (AMD EPYC).", "def2-TZVPD single points in PySCF, in four functionals in SMD water, and in ωB97M-V also in C-PCM and a vacuum, 5 runs (3 to 22 atoms): 18 to 386 s each on 4 vCPUs (AMD EPYC, Intel Xeon)."]}